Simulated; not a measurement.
{"formula": "K2NaInCl6", "space_group": "P2_1/c", "property": "spin–orbit splittings at the band edges", "method": {"name": "r²SCAN with spin–orbit coupling", "program": "dft", "known_error": "In our tests on 11 semiconductors with no atom heavier than tellurium, r²SCAN's split-off energies were typically 5% under the measured ones (in Carrier and Wei, arXiv:cond-mat/0403409), while its gaps are usually too narrow, and its spin splittings have had only one test against measurement (Sakano et al., arXiv:1205.3005)."}, "notes": ["The bands, and so the gap, were made self-consistent with spin–orbit coupling, with no atom moved.", "The crystal has an inversion, which with time reversal keeps every level twofold, so no band's spins are split.", "Coordinates of k are in the reciprocal axes of the conventional cell.", "The remaining notes are on the crystal's structure and ground state.", "The gap of a halide in r²SCAN+rVV10 is typically 25 to 35% too narrow, by our tests."], "caution": "The crystal's structure or ground state is in some doubt; see the notes after the results.", "structure": {"cell": {"a": 7.017, "b": 7.377, "c": 12.298, "beta": 124.53}, "sites": [["K", "4e", 0.2266, 0.0739, 0.7508], ["Na", "2a", 0, 0, 0], ["In", "2d", 0.5, 0, 0.5], ["Cl", "4e", 0.1596, 0.1864, 0.4545], ["Cl", "4e", 0.2725, 0.7104, 0.4551], ["Cl", "4e", 0.3512, 0.0173, 0.26]], "relaxed_in": "r²SCAN+rVV10", "starting_structure": "a calculated one from the Alexandria database"}, "values": {"r²SCAN_gap_without_the_coupling_eV": 4.32, "r²SCAN_gap_with_the_coupling_eV": 4.31, "valence_top_at": "zone-boundary point k = (0.5, 0, 0)", "conduction_bottom_at": "Γ", "valence_spin_splitting_meV": 0, "valence_spin_splitting_coefficient_α_eV_Å": 0, "conduction_spin_splitting_meV": 0, "conduction_spin_splitting_coefficient_α_eV_Å": 0}, "ground_state": {"method": "r²SCAN+rVV10", "program": "dft", "energy_above_hull_meV_per_atom": 0, "magnetic_order": "none"}, "notes_on_the_results": {"notes": ["Without the coupling, neither edge is a threefold level that lies clear of the other bands, so no split-off energy is given.", "The remaining notes are on the crystal's structure and ground state.", "Learned potentials relaxed some other structures of this formula and put them higher, and DFT didn't calculate them, so one may still be lower."]}, "run_times": {"this_property": ["r²SCAN single point (20 atoms, 24 k-points): 16 s on 4 vCPUs (Intel Xeon).", "r²SCAN single point (20 atoms, 72 k-points): 15 s on 16 vCPUs (Intel Xeon).", "r²SCAN single point with band energies, 2 runs (20 atoms, 24 k-points): 13 s (bands at 35 k-points) and 24 s (bands at 54 k-points) on 16 vCPUs (Intel Xeon).", "r²SCAN+SOC single point with band energies (20 atoms, 24 k-points, with a search for the band edges over many further k-points): 28 s on 16 vCPUs (Intel Xeon).", "Together these used 22 vCPU-minutes."]}}